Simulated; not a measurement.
{"formula": "TlInF4", "space_group": "C2/c", "property": "spin–orbit splittings at the band edges", "method": {"name": "r²SCAN with spin–orbit coupling", "program": "dft", "known_error": "In our tests on 11 semiconductors with no atom heavier than tellurium, r²SCAN's split-off energies were typically 5% under the measured ones (in Carrier and Wei, arXiv:cond-mat/0403409), while its gaps are usually too narrow, and its spin splittings have had only one test against measurement (Sakano et al., arXiv:1205.3005)."}, "notes": ["The bands, and so the gap, were made self-consistent with spin–orbit coupling, with no atom moved.", "The crystal has an inversion, which with time reversal keeps every level twofold, so no band's spins are split.", "Coordinates of k are in the reciprocal axes of the conventional cell.", "The remaining notes are on the crystal's structure and ground state.", "Without spin–orbit coupling, the gap in r²SCAN of a halide of Tl or Pb is typically about 10% too narrow."], "caution": "The crystal's structure or ground state is in some doubt; see the notes after the results.", "values": {"r²SCAN_gap_without_the_coupling_eV": 3.36, "r²SCAN_gap_with_the_coupling_eV": 3.31, "valence_top_at": "zone-boundary point k = (1, 0, 0)", "conduction_bottom_at": "zone-boundary point k = (1, 0, 0)", "valence_spin_splitting_meV": 0, "valence_spin_splitting_coefficient_α_eV_Å": 0, "conduction_spin_splitting_meV": 0, "conduction_spin_splitting_coefficient_α_eV_Å": 0}, "structure": {"cell": {"a": 13.616, "b": 5.344, "c": 5.804, "beta": 107.44}, "sites": [["Tl", "4e", 0, 0.2282, 0.25], ["In", "4c", 0.25, 0.25, 0], ["F", "8f", 0.1054, 0.3861, 0.9438], ["F", "8f", 0.2027, 0.0627, 0.6641]], "relaxed_in": "r²SCAN", "starting_structure": "a calculated one from the Open Quantum Materials Database"}, "ground_state": {"method": "r²SCAN", "program": "dft", "energy_above_hull_meV_per_atom": 0, "magnetic_order": "none"}, "notes_on_the_results": {"notes": ["Without the coupling, neither edge is a threefold level that lies clear of the other bands, so no split-off energy is given.", "The remaining notes are on the crystal's structure and ground state.", "Learned potentials relaxed some other structures of this formula and put them higher, and DFT didn't calculate them, so one may still be lower."]}, "run_times": {"this_property": ["r²SCAN+SOC single point with band energies (12 atoms, 48 k-points, with a search for the band edges over many further k-points): 13 s on 16 vCPUs (AMD EPYC)."]}}